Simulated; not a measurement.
{"formula": "Zr3Pd", "space_group": "Cmcm", "property": "relaxed structure and formation energy", "method": {"name": "r²SCAN", "program": "dft", "known_error": "On alloys and other crystals with few anions or none in our tests, it missed measured formation enthalpies by 0.05 eV per atom and volumes by 1.5% on average. Its competing phases and elements may have used any of our builds. Put on one zero, their energies agreed within 0.13 meV per atom in nine of ten, but about one magnetic run in fifty ended in another state."}, "notes": ["A learned potential took the relaxation's first steps, and DFT finished it. No distortion of lower symmetry was looked for, except any that an order of spins or orbitals brings, so the crystal may be unstable against one.", "The hull is built from a list of measured and predicted phases of these elements, in the same method. Most of those were relaxed by a learned potential and then loosely by DFT, which in a few left the potential's cell as it was.", "In our tests the cohesive energies of 22 transition metals missed by 0.4 eV per atom on average, and a compound carries its elements' errors in proportion.", "The states at the Fermi level are averaged over about 0.1 eV.", "A label such as Zr1 counts that element's sites, in the structure's order.", "The formation energy is relative to ω-Zr (lower in r²SCAN than its usual form) and fcc Pd (ferromagnetic in r²SCAN, unlike the real metal; the moments lower that metal by about 10 meV per Pd atom)."], "values": {"formation_energy_eV_per_atom": -0.343, "energy_above_hull_meV_per_atom": 25, "cohesive_energy_eV_per_atom": 5.64, "band_gap_eV": 0.0, "states_at_fermi_level_per_eV_per_atom": 1.04, "unenhanced_sommerfeld_coefficient_mJ_per_K2_per_mol_of_atoms": 2.45, "density_g_per_cm3": 7.45, "volume_Å3_per_atom": 21.18, "magnetic_order": "none", "dimensions_of_bonding": 3, "is_polar": false, "nearest_neighbours_Å": {"Zr–Pd": 2.75}, "neighbours": {"Zr1": "3 Pd (2 at 2.78 and 1 at 3.20 Å, the nearest two 72° apart) and 10 Zr (2 at 3.27, 4 at 3.29 and 4 at 3.38 Å)", "Zr2": "3 Pd (2 at 2.75 and 1 at 3.21 Å) and 9 Zr at 2.97 to 3.38 Å", "Pd": "9 Zr (6 at 2.75 to 2.78 and 3 at 3.20 to 3.21 Å)"}, "shortest_distances_of_other_pairs_Å": {"Pd–Pd": 3.27}, "lowest_mixture_of_other_formulas": [{"formula": "Zr2Pd", "space_group": "I4/mmm", "share_of_atoms": 0.75, "formation_energy_eV_per_atom": -0.49, "structure_is_from": "the Materials Project"}, {"formula": "Zr", "share_of_atoms": 0.25}], "energy_above_that_mixture_meV_per_atom": 25}, "structure": {"cell": {"a": 3.273, "b": 10.89, "c": 9.508}, "sites": [["Zr", "4c", 0, 0.0717, 0.25], ["Zr", "8f", 0, 0.3686, 0.0428], ["Pd", "4c", 0, 0.7775, 0.25]], "relaxed_in": "r²SCAN", "before_relaxation": {"source": "a calculated one from the Alexandria database", "space_group": "Cmcm", "cell": {"a": 3.265, "b": 10.916, "c": 9.551}, "sites": [["Zr", "4c", 0, 0.0688, 0.25], ["Zr", "8f", 0, 0.3684, 0.0399], ["Pd", "4c", 0, 0.7772, 0.25]]}}, "notes_on_the_results": {"notes": ["Learned potentials relaxed some other structures of this formula and put them higher, and DFT didn't calculate them, so one may still be lower. The nearest is in space group Pm-3n, and is estimated to lie about 25 meV per atom higher.", "The relaxed crystal is itself among the listed phases, one from Alexandria.", "No lower state came from starting with parallel or opposed spins."]}, "run_times": {"relaxation_and_ground_state": ["The learned potential PET-MAD, first guess at the structure, which DFT may not use (8 atoms): 11 s on 4 vCPUs (AMD EPYC).", "r²SCAN single point, 13 runs (8 atoms): from 11 s (81 k-points, spin-polarised) to 50 s (192 k-points, spin-polarised, light settings) on 4 vCPUs, summing to 5.7 min.", "r²SCAN single point, 4 runs (16 atoms, 96 k-points, spin-polarised, light settings): 15 to 17 s each on 16 vCPUs (AMD EPYC), summing to 64 s.", "r²SCAN relaxation (8 atoms, 288 k-points, 6 steps): 16 s on 16 vCPUs (AMD EPYC).", "r²SCAN single point with band energies (8 atoms, 288 k-points, bands at 238 k-points): 8 s on 16 vCPUs (AMD EPYC).", "Together these used 47 vCPU-minutes."]}}